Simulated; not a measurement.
{"material": "amorphous Hf₄₂Ti₃₁Ta₂₇ oxide", "family": "amorphous high-κ oxides", "design": {"base": "Hf", "second": "Ta", "second_percent": 27, "third": "Ti", "third_percent": 31, "fourth": null, "fourth_percent": 0, "nitrogen": 0}, "nominal_atomic_percent": {"Hf": 13.4, "O": 68.1, "Ta": 8.61, "Ti": 9.89}, "method": "One cell of this glass, which learned potentials quenched from the melt and DFT then relaxed. One cell's values scatter about the glass's. Springs kept the hot anions from pairing. So fast a quench leaves more disorder than a real glass has, and the composition may really crystallise or unmix. VASP then calculated the cells in r²SCAN+rVV10 at one k-point, without spin. A learned potential proposes how the ions follow a strain or a field, and directions in which it slides are pinned. That can leave one cell's modulus a fifth too high. The moduli are Voigt's averages, an upper bound. Neighbours are counted within 1.32 times the cation's usual distance to its three nearest anions, and their means are over the cations. The mean bond length averages each kind of bond's median. The formation energy is from the elements' crystals and molecules, with no correction. The electrons' responses are plain r²SCAN's. The spectrum is of independent electrons on a finer mesh, with the empty bands raised by HSE06's shift. Tauc's line is fitted where α is 30,000 to 200,000 per cm, and no gap is given where it ends well below the cells' lowest transitions. The index is at 633 nm, from ε∞ in a finite field, with that spectrum's dispersion.", "check_against_measurements": {"summary": "Against measurements on dense films and bulk glasses of oxides and oxynitrides, this method's mean error, and its root-mean-square error in a change, were: density 1% low and 5% (45 cases); Young's modulus 18% low and 21% (29 cases); index 1% high and 3% (34 cases); dielectric constant κ 3% low and 37% (76 cases); Tauc gap 13% low and 23% (31 cases, and 1 with no value). Over amorphous materials of all sorts, they were 1% high and 2% for 50 bond lengths, and 1% high and 13% for 53 coordination numbers. No formation energy or thermal conductivity was compared.", "properties": {"density": {"bar": "met", "least_change_taken_as_resolved": "12%"}, "Young's modulus": {"bar": "missed, with an error in a change of 21% (23% among films), against a bar of 11% and 64% for predicting no change", "least_change_taken_as_resolved": "26%"}, "refractive index": {"bar": "missed, with an error in a change of 4.1% among films, against a bar of 3.5% and 19% for predicting no change", "least_change_taken_as_resolved": "7%"}, "dielectric constant κ": {"bar": "missed, with an error in a change of 37% (45% among films), against a bar of 15% and 90% for predicting no change", "least_change_taken_as_resolved": "57%"}, "Tauc gap": {"bar": "missed, with an error in a change of 23%, against a bar of 9% and 39% for predicting no change", "least_change_taken_as_resolved": "26%"}, "mean bond length": {"bar": "missed, with an error in a change of 2.7% among films, against a bar of 2% and 22% for predicting no change", "least_change_taken_as_resolved": "4%"}, "mean coordination number": {"bar": "missed, with an error in a change of 13% (15% among films), against a bar of 10% and 69% for predicting no change", "least_change_taken_as_resolved": "17%"}}}, "atoms_in_the_cell": {"Hf": 13, "O": 66, "Ta": 8, "Ti": 10}, "density_g_per_cm3": 7.168, "youngs_modulus_gpa": 114.878, "mean_coordination": 5.903, "mean_bond_length_angstrom": 2.021, "formation_energy_ev_per_atom": -3.406, "bulk_modulus_gpa": 101.946, "shear_modulus_gpa": 43.773, "failures": [], "structure_from_the_learned_potential": {"cubic_cell_side_angstrom": 10.753, "positions_angstrom": {"Hf": [[7.512, 5.278, 9.528], [2.213, 0.383, 5.875], [3.119, 3.194, 4.536], [6.231, 1.31, 3.124], [8.505, 1.28, 9.479], [10.197, 4.369, 5.124], [5.007, 4.146, 1.796], [0.262, 9.527, 7.877], [1.661, 8.958, 0.734], [5.784, 9.9, 0.031], [4.244, 7.019, 10.11], [3.071, 0.856, 2.121], [2.426, 6.16, 6.894]], "O": [[10.271, 2.287, 4.636], [7.865, 7.356, 10.081], [3.194, 6.844, 5.163], [4.526, 3.137, 8.353], [7.308, 3.253, 9.682], [6.338, 10.31, 4.172], [5.572, 8.363, 9.044], [0.666, 8.03, 4.585], [3.62, 5.461, 0.937], [9.129, 6.224, 5.896], [6.138, 5.828, 2.449], [3.182, 9.62, 5.065], [3.676, 6.517, 8.304], [6.852, 3.352, 2.294], [8.378, 0.745, 5.757], [6.793, 1.033, 10.744], [3.594, 9.072, 10.512], [2.327, 10.161, 7.686], [0.293, 10.495, 5.985], [6.893, 1.533, 7.958], [1.283, 3.882, 4.065], [0.538, 5.282, 6.512], [2.339, 9.68, 2.572], [7.257, 8.957, 6.511], [4.982, 0.156, 1.749], [4.683, 2.841, 0.32], [6.669, 4.13, 6.827], [8.161, 5.337, 0.734], [2.14, 1.351, 3.996], [8.11, 0.874, 2.672], [4.067, 4.764, 3.576], [7.618, 9.21, 1.268], [3.556, 1.879, 6.154], [6.056, 6.589, 5.219], [5.722, 5.575, 10.227], [4.122, 7.758, 3.012], [1.752, 4.349, 8.612], [4.692, 0.421, 9.459], [9.143, 3.08, 6.675], [0.572, 4.79, 0.51], [8.346, 6.907, 2.678], [8.073, 4.509, 4.501], [1.449, 7.158, 2.394], [9.707, 5.413, 8.858], [2.39, 1.668, 9.067], [9.406, 8.266, 7.975], [0.969, 7.565, 7.438], [10.417, 8.667, 1.6], [7.406, 6.425, 7.783], [9.445, 0.29, 0.185], [2.21, 0.246, 0.452], [7.561, 9.997, 9.299], [0.949, 9.56, 9.721], [10.19, 5.642, 3.452], [9.072, 9.143, 3.8], [1.121, 2.119, 6.761], [2.037, 7.098, 10.598], [9.997, 2.712, 9.706], [5.58, 7.93, 0.808], [9.64, 3.423, 2.284], [1.899, 2.558, 1.777], [9.802, 0.49, 8.075], [4.364, 2.393, 2.962], [6.241, 2.159, 4.935], [3.068, 4.327, 6.247], [0.013, 0.565, 2.493]], "Ta": [[2.752, 2.949, 7.735], [7.323, 8.425, 8.344], [10.172, 7.573, 3.212], [2.539, 8.284, 3.979], [5.635, 2.211, 9.609], [0.375, 2.361, 2.868], [9.153, 10.347, 1.839], [8.26, 4.747, 2.556]], "Ti": [[4.913, 6.393, 3.844], [7.262, 7.325, 1.083], [1.873, 5.852, 1.132], [2.831, 10.686, 9.435], [7.79, 9.906, 5.043], [0.154, 4.179, 9.605], [10.097, 1.447, 6.396], [7.268, 2.401, 6.386], [7.293, 5.596, 6.042], [10.08, 6.577, 7.42]]}}, "structure_relaxed_by_dft": {"cubic_cell_side_angstrom": 10.71, "positions_angstrom": {"Hf": [[7.476, 5.228, 9.401], [2.232, 0.373, 5.848], [3.109, 3.183, 4.516], [6.206, 1.342, 3.124], [8.484, 1.288, 9.47], [10.164, 4.323, 5.094], [4.973, 4.117, 1.763], [0.262, 9.5, 7.842], [1.633, 8.933, 0.744], [5.784, 9.848, 0.045], [4.203, 6.99, 10.085], [3.076, 0.849, 2.103], [2.388, 6.126, 6.882]], "O": [[10.232, 2.248, 4.608], [7.823, 7.307, 10.009], [3.175, 6.8, 5.145], [4.542, 3.176, 8.312], [7.294, 3.218, 9.665], [6.209, 10.33, 4.229], [5.544, 8.337, 9.02], [0.666, 7.992, 4.589], [3.595, 5.435, 0.915], [9.111, 6.27, 5.776], [6.119, 5.778, 2.423], [3.192, 9.559, 5.059], [3.649, 6.504, 8.277], [6.817, 3.305, 2.276], [8.32, 0.782, 5.736], [6.771, 1.038, 0.025], [3.569, 9.032, 10.482], [2.325, 10.107, 7.658], [0.302, 10.455, 5.951], [6.864, 1.529, 7.925], [1.268, 3.847, 4.056], [0.505, 5.257, 6.489], [2.348, 9.638, 2.561], [7.182, 8.981, 6.475], [4.988, 0.162, 1.749], [4.624, 2.804, 0.314], [6.785, 4.168, 6.974], [8.118, 5.263, 0.684], [2.149, 1.333, 3.978], [8.09, 0.807, 2.791], [4.031, 4.749, 3.537], [7.582, 9.159, 1.244], [3.565, 1.874, 6.139], [6.03, 6.559, 5.203], [5.72, 5.558, 10.196], [4.103, 7.697, 2.969], [1.771, 4.379, 8.557], [4.703, 0.399, 9.413], [9.141, 3.089, 6.645], [0.533, 4.781, 0.51], [8.303, 6.85, 2.629], [8.032, 4.464, 4.492], [1.433, 7.122, 2.41], [9.651, 5.396, 8.81], [2.41, 1.668, 9.039], [9.351, 8.277, 7.923], [0.932, 7.53, 7.418], [10.353, 8.61, 1.608], [7.461, 6.461, 7.698], [9.414, 0.32, 0.225], [2.193, 0.252, 0.445], [7.544, 9.98, 9.285], [0.939, 9.529, 9.684], [10.13, 5.572, 3.388], [8.992, 9.063, 3.802], [1.135, 2.119, 6.731], [2.008, 7.074, 10.579], [9.996, 2.711, 9.625], [5.546, 7.89, 0.812], [9.584, 3.355, 2.252], [1.903, 2.561, 1.766], [9.758, 0.494, 8.042], [4.342, 2.385, 2.946], [6.183, 2.262, 4.931], [3.063, 4.322, 6.209], [0.042, 0.5, 2.495]], "Ta": [[2.769, 2.944, 7.7], [7.289, 8.424, 8.3], [10.112, 7.52, 3.229], [2.527, 8.23, 3.969], [5.611, 2.183, 9.564], [0.375, 2.312, 2.843], [9.105, 10.268, 1.857], [8.232, 4.715, 2.512]], "Ti": [[4.896, 6.358, 3.819], [7.207, 7.228, 1.046], [1.845, 5.817, 1.146], [2.827, 10.631, 9.399], [7.709, 9.918, 5.007], [0.172, 4.189, 9.544], [10.069, 1.436, 6.37], [7.243, 2.42, 6.372], [7.305, 5.583, 5.984], [9.987, 6.574, 7.37]]}}, "run_times": ["melt and quench on the learned potential PET-MAD-S 1.6 (with VASP's single points, to correct its pressure), 6 runs (97 to 101 atoms): 7,148 to 10,676 s each on 4 vCPUs (AMD EPYC).", "r²SCAN+rVV10 relaxation in VASP, 6 runs (97 to 101 atoms): 486 to 4,263 s each on 16 vCPUs (AMD EPYC, Intel Xeon).", "r²SCAN response to a field in VASP, 4 runs (97 to 101 atoms): 903 to 2,137 s each on 16 vCPUs (AMD EPYC, Intel Xeon).", "r²SCAN+rVV10 force constants in VASP, 4 runs (97 to 101 atoms): 569 to 2,149 s each on 16 vCPUs (AMD EPYC, Intel Xeon).", "r²SCAN+rVV10 elastic constants in VASP, 5 runs (97 to 101 atoms): 926 to 1,771 s each on 16 vCPUs (AMD EPYC, Intel Xeon).", "HSE06 levels in VASP, 4 runs (97 to 101 atoms): 177 to 321 s each on 16 vCPUs (AMD EPYC).", "r²SCAN optical spectrum in VASP, 4 runs (97 to 101 atoms): 550 to 977 s each on 16 vCPUs (AMD EPYC, Intel Xeon).", "r²SCAN+rVV10 elastic constants in VASP, with no result: 1,001 s on 16 vCPUs (Intel Xeon)."]}